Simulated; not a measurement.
{"formula": "Fe5Rh6Cu", "space_group": "Cmmm", "property": "relaxed structure and formation energy", "method": {"name": "r²SCAN", "program": "dft", "known_error": "On magnetic metals in our tests, it missed measured formation enthalpies by 0.08 eV per atom and volumes by 2% on average. Its competing phases and elements may have used any of our builds. Put on one zero, their energies agreed within 0.13 meV per atom in nine of ten, but about one magnetic run in fifty ended in another state."}, "notes": ["A learned potential took the relaxation's first steps, and DFT finished it. No distortion of lower symmetry was looked for, except any that an order of spins or orbitals brings, so the crystal may be unstable against one.", "The hull is built from a list of measured and predicted phases of these elements, in the same method. Most of those were relaxed by a learned potential and then loosely by DFT, which in a few left the potential's cell as it was.", "In our tests the cohesive energies of 22 transition metals missed by 0.4 eV per atom on average, and a compound carries its elements' errors in proportion.", "The states at the Fermi level are averaged over about 0.1 eV.", "A label such as Fe1 counts that element's sites, in the structure's order.", "The formation energy is relative to ferromagnetic bcc Fe, fcc Rh and fcc Cu.", "Our list of phases has no other structure of this formula, so none was compared.", "r²SCAN puts the magnetic metals Cr, Fe and Co too low in energy beside many of their compounds, so one that has been made can seem unstable, most of all where that element is among its competing phases. In our tests, the formation energies of CoSb, Co₂P, Zr₂Co, HfCo₂, FeGe, FeSi and Cr₃Si lay about 0.1 to 0.2 eV per atom above measured ones, but those of Pt's alloys with Cr or Fe (CrPt₃, FePt, FePt₃ and Fe₃Pt) lay about as far below.", "The calculation leaves out spin–orbit coupling, which is strong on Rh, and can change or remove the moments, and with them the order and any gap.", "r²SCAN can give a metal moments that are too large, or that the real one lacks, and can choose the wrong order."], "structure": {"cell": {"a": 4.226, "b": 12.66, "c": 5.969}, "sites": [["Fe", "2a", 0, 0, 0], ["Fe", "4i", 0, 0.3326, 0], ["Fe", "4j", 0, 0.3381, 0.5], ["Rh", "4l", 0, 0.5, 0.2446], ["Rh", "8n", 0, 0.1692, 0.2495], ["Cu", "2d", 0, 0, 0.5]], "relaxed_in": "r²SCAN", "before_relaxation": {"source": "a calculated one from the Alexandria database", "space_group": "Cmmm", "cell": {"a": 4.265, "b": 12.787, "c": 6.001}, "sites": [["Fe", "2a", 0, 0, 0], ["Fe", "4i", 0, 0.3329, 0], ["Fe", "4j", 0, 0.3379, 0.5], ["Rh", "4l", 0, 0.5, 0.2456], ["Rh", "8n", 0, 0.1691, 0.2499], ["Cu", "2d", 0, 0, 0.5]]}}, "values": {"formation_energy_eV_per_atom": -0.228, "energy_above_hull_meV_per_atom": 0, "cohesive_energy_eV_per_atom": 5.22, "band_gap_eV": 0.0, "states_at_fermi_level_per_eV_per_atom": 0.18, "unenhanced_sommerfeld_coefficient_mJ_per_K2_per_mol_of_atoms": 0.43, "density_g_per_cm3": 9.99, "volume_Å3_per_atom": 13.31, "magnetic_order": "ferromagnetic", "kind_of_order_is_decided_in_this_method": true, "net_moment_μB_per_formula_unit": 22.82, "dimensions_of_bonding": 3, "is_polar": false, "nearest_neighbours_Å": {"Fe–Rh": 2.55, "Rh–Cu": 2.61}, "neighbours": {"Fe1": "8 Rh (4 at 2.57 and 4 at 2.61 Å), 2 Cu at 2.98 Å and 4 Fe at 2.99 Å", "Fe2": "8 Rh (2 at 2.55, 2 at 2.57 and 4 at 2.59 Å) and 6 Fe (2 at 2.97 and 4 at 2.99 Å)", "Fe3": "8 Rh (2 at 2.55, 4 at 2.59 and 2 at 2.61 Å), 2 Cu at 2.94 Å and 4 Fe (2 at 2.99 and 2 at 3.07 Å)", "Rh1": "6 Fe (2 at 2.55 and 4 at 2.57 Å), 2 Cu at 2.61 Å and 6 Rh (1 at 2.92, 4 at 3.01 and 1 at 3.05 Å)", "Rh2": "7 Fe (1 at 2.55, 4 at 2.59 and 2 at 2.61 Å), 1 Cu at 2.61 Å and 6 Rh at 2.94 to 3.01 Å", "Cu": "8 Rh at 2.61 Å and 6 Fe (4 at 2.94 and 2 at 2.98 Å)"}, "lowest_mixture_of_other_formulas": [{"formula": "Fe3Rh4Cu", "space_group": "R-3m", "share_of_atoms": 0.667, "formation_energy_eV_per_atom": -0.207, "structure_is_by_analogy": true}, {"formula": "FeRh", "space_group": "Pm-3m", "share_of_atoms": 0.333, "formation_energy_eV_per_atom": -0.235, "structure_is_from": "the Materials Project"}], "energy_above_that_mixture_meV_per_atom": -12}, "notes_on_the_results": {"notes": ["The relaxed crystal is itself among the listed phases, one from Alexandria."]}, "run_times": {"relaxation_and_ground_state": ["The learned potential PET-OMat, first guess at the structure, which DFT may not use (12 atoms): 10 s on 4 vCPUs (AMD EPYC).", "r²SCAN single point, 2 runs (12 atoms): 19 s (320 k-points, light settings) and 23 s (72 k-points, spin-polarised) on 4 vCPUs (AMD EPYC).", "r²SCAN single point, 32 runs (spin-polarised): from 9 s (12 atoms, 320 k-points, light settings) to 66 s (48 atoms, 96 k-points, light settings) on 16 vCPUs (AMD EPYC), summing to 15 min.", "r²SCAN relaxation, 3 runs (spin-polarised): from 26 s (12 atoms, 270 k-points, 4 steps) to 69 s (24 atoms, 162 k-points, 6 steps) on 16 vCPUs (AMD EPYC), summing to 2.7 min.", "r²SCAN single point with band energies (12 atoms, 540 k-points, bands at 244 k-points, spin-polarised): 46 s on 16 vCPUs (AMD EPYC).", "Together these used 5.0 vCPU-hours."]}}